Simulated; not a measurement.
{"formula": "Mn2CrTe4", "space_group": "Imma", "property": "relaxed structure and formation energy", "method": {"name": "r²SCAN+rVV10", "program": "dft"}, "notes": ["A learned potential took the relaxation's first steps, and DFT finished it. No distortion of lower symmetry was looked for, except any that an order of spins or orbitals brings, so the crystal may be unstable against one.", "The values with spin–orbit coupling rest on a further run, with no atom moved and the spins started along c. All the others leave it out.", "The hull is built from a list of measured and predicted phases of these elements, in the same method. Most of those were relaxed by a learned potential and then loosely by DFT, which in a few left the potential's cell as it was.", "In our tests the cohesive energies of 22 transition metals missed by 0.4 eV per atom on average, and a compound carries its elements' errors in proportion.", "The states at the Fermi level are averaged over about 0.1 eV.", "A label such as Mn1 counts that element's sites, in the structure's order.", "r²SCAN+rVV10 can give a metal moments that are too large, or that the real one lacks, and can choose the wrong order."], "structure": {"cell": {"a": 7.969, "b": 8.003, "c": 11.215}, "sites": [["Mn", "4a", 0, 0, 0], ["Mn", "4c", 0.25, 0.25, 0.25], ["Cr", "4b", 0, 0, 0.5], ["Te", "8h", 0, 0.0097, 0.2512], ["Te", "8i", 0.2451, 0.25, 0.5007]], "relaxed_in": "r²SCAN+rVV10", "before_relaxation": {"source": "a calculated one from the Alexandria database", "space_group": "Imma", "cell": {"a": 7.925, "b": 8.086, "c": 11.212}, "sites": [["Mn", "4a", 0, 0, 0], ["Mn", "4c", 0.25, 0.25, 0.25], ["Cr", "4b", 0, 0, 0.5], ["Te", "8h", 0, 0.0135, 0.2508], ["Te", "8i", 0.2461, 0.25, 0.498]]}}, "values": {"formation_energy_eV_per_atom": -0.444, "energy_above_hull_meV_per_atom": 53, "cohesive_energy_eV_per_atom": 3.4, "band_gap_eV": 0.0, "states_at_fermi_level_per_eV_per_atom": 0.33, "unenhanced_sommerfeld_coefficient_mJ_per_K2_per_mol_of_atoms": 0.79, "density_g_per_cm3": 6.24, "volume_Å3_per_atom": 25.54, "magnetic_order": "ferromagnetic", "kind_of_order_is_decided_in_this_method": true, "net_moment_μB_per_formula_unit": 12.0, "formation_energy_with_spin_orbit_eV_per_atom": -0.439, "band_gap_with_spin_orbit_eV": 0.0, "states_at_fermi_level_with_spin_orbit_per_eV_per_atom": 0.35, "dimensions_of_bonding": 3, "is_polar": false, "nearest_neighbours_Å": {"Mn–Te": 2.77, "Cr–Te": 2.79}, "neighbours": {"Mn1": "6 Te (2 at 2.82 and 4 at 2.85 Å) [MnTe₆ octahedron]", "Mn2": "6 Te (4 at 2.77 and 2 at 2.81 Å) [MnTe₆ octahedron]", "Cr": "6 Te (2 at 2.79 and 4 at 2.80 Å) [CrTe₆ octahedron]", "Te1": "3 Mn (2 at 2.77 and 1 at 2.82 Å) and 1 Cr at 2.79 Å", "Te2": "2 Cr at 2.80 Å and 3 Mn (1 at 2.81 and 2 at 2.85 Å)"}, "shortest_distances_of_other_pairs_Å": {"Mn–Mn": 3.98, "Mn–Cr": 3.98}, "lowest_mixture_of_other_formulas": [{"formula": "MnCr2Te4", "space_group": "Fd-3m", "share_of_atoms": 0.4, "formation_energy_eV_per_atom": -0.494, "structure_is_by_analogy": true}, {"formula": "MnTe", "space_group": "P4/nmm", "share_of_atoms": 0.343, "formation_energy_eV_per_atom": -0.568, "structure_is_from": "our own calculations"}, {"formula": "Mn2CrTe6", "space_group": "P-31m", "share_of_atoms": 0.257, "formation_energy_eV_per_atom": -0.409, "structure_is_from": "Alexandria"}], "energy_above_that_mixture_meV_per_atom": 53}, "notes_on_the_results": {"notes": ["Through its 6 Te, Mn1 shares edges with 6 Mn and 2 Cr, and corners with 6 Cr. Through its 6 Te, Mn2 shares edges with 6 Mn and 4 Cr. Through its 6 Te, Cr shares edges with 6 Mn and 2 Cr, and corners with 6 Mn.", "The formation energy is relative to antiferromagnetic δ-Mn (lower in r²SCAN+rVV10 than its usual form), antiferromagnetic bcc Cr and trigonal Te.", "Another structure of this formula, one built by analogy in space group C2/m, lies 24 meV per atom below the crystal. That structure has a formation energy of −0.468 eV per atom and 25.2 Å³ per atom, and is listed with 7 atoms in its primitive cell. On its own mesh of k-points, that structure's gap is zero in r²SCAN+rVV10 (a full calculation may find another magnetic order, and a gap that differs by about 1 eV).", "The MnTe in the mixture lies 12 meV per atom below its usual form, which is in space group P6_3/mmc (COD 1537607)."], "on_the_method": {"known_error": "On compounds with a large volume per atom in our tests, it missed measured formation enthalpies by 0.06 eV per atom and volumes by 1.7% on average. Its competing phases and elements may have used any of our builds. Put on one zero, their energies agreed within 0.13 meV per atom in nine of ten, but about one magnetic run in fifty ended in another state."}}, "run_times": {"relaxation_and_ground_state": ["The learned potential PET-OMat, first guess at the structure, which DFT may not use (14 atoms): 8 s on 4 vCPUs (Intel Xeon).", "r²SCAN+rVV10 single point (14 atoms, 3×3×3 k-mesh, spin-polarised): 18 s on 4 vCPUs (AMD EPYC).", "r²SCAN+rVV10 single point, 23 runs (spin-polarised): from 11 s (14 atoms, 5×5×5 k-mesh, light settings) to 50 s (14 atoms, 288 k-points) on 16 vCPUs, summing to 9.6 min.", "r²SCAN+rVV10 relaxation, 2 runs (14 atoms, 5×5×5 k-mesh, spin-polarised, 5 steps): 22 to 36 s each on 16 vCPUs (AMD EPYC).", "r²SCAN+rVV10 single point with band energies, 2 runs (14 atoms, 288 k-points, spin-polarised): 19 s (bands at 4 k-points) and 42 s (bands at 102 k-points) on 16 vCPUs (AMD EPYC).", "r²SCAN+rVV10 single point with density of states (14 atoms, 4×4×4 k-mesh, 8×8×8 k-mesh for the density of states, spin-polarised): 31 s on 16 vCPUs (AMD EPYC).", "r²SCAN+rVV10+SOC single point with density of states (14 atoms, 4×4×4 k-mesh, 8×8×8 k-mesh for the density of states): 68 s on 16 vCPUs (AMD EPYC).", "Together these used 3.5 vCPU-hours."]}}